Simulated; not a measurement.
{"material": "monolayer WSSe (Se side down) on PtTe", "family": "contacts to monolayer semiconductors", "design": {"channel": "Se-down-WSSe", "contact": "PtTe", "face": null}, "system": "monolayer WSSe (Se side down) on PtTe", "channel": "WSSe (Se side down)", "contact": "PtTe", "contact_structure": "rhombohedral", "contact_face": "(0001)", "method": "One unstrained sheet on a slab of the contact, relaxed in r²SCAN+rVV10 by our DFT code, with 0.1 eV of Gaussian smearing, from a structure that the learned potential PET-MAD had chosen and relaxed. The free sheet's HSE06 band edges, with spin–orbit shifts from r²SCAN in VASP, are placed by the electrostatic potential at the sheet's innermost atoms. The values are the cells' weighted mean.", "check_against_measurements": {"summary": "Against published spectra of 18 monolayers on clean conductors (such as those of Bruix et al.), hole barriers were 0.20 eV off (root mean square, and 0.64 at worst), and the change from one channel to another 0.13 eV off, while three monolayer transistors' electron barriers (Xing et al. and Liu et al.) were 0.16 to 0.63 eV under the calculated ones. The change from one contact to another is much less sure: in those spectra it was 0.23 eV off, no better than predicting no change (0.20), and in devices, mostly of thicker flakes that were calculated as one sheet, it was 0.34 eV off against 0.42, a gain that rests on one laboratory's series, with only 5 of 14 large calculated changes measured at half their size or more. One more measured contact gave no result, as its relaxation didn't settle. A later comparison, with one spectrum each of MoSSe, WSSe, PtTe₂, phosphorene, arsenene and PbI₂ (such as that of Sakano et al.), was worse: their hole barriers were 0.38 eV off (0.73 for phosphorene), and a change of channel 0.41 eV, against 0.73 for predicting none. Beyond those, only the dichalcogenides of Mo and W, PtSe₂, InSe and GaSe were compared. The other properties, the metallic compounds and most of the other contacts weren't.", "properties": {"electron barrier": {"bar": "missed, with an error of 0.23 eV in a change of contact in spectra, against 0.20 for predicting no change, though it met the bar in devices and, over all the spectra, for a change of channel", "least_change_taken_as_resolved": "0.45 eV"}, "hole barrier": {"bar": "missed, with an error of 0.23 eV in a change of contact in spectra, against 0.20 for predicting no change, though it met the bar in devices and, over all the spectra, for a change of channel", "least_change_taken_as_resolved": "0.45 eV"}}, "failed": {"a barrier's change between two contacts, against spectra": "an error in a change of 0.23 eV, against a bar of 0.40 and 0.20 for predicting no change, though it beat that against devices"}}, "limits": "This is an ideal, clean and static contact to an undoped sheet, unlike a metal that is evaporated straight onto one. The free sheet's edges are moved rigidly, which leaves out the contact's screening of the gap and the mixing of their states. Barriers read from transistors can be far lower. Only pure Fe, Co and Ni have spin, and no charge density wave is looked for, though a contact's free top layer can relax into one. The sheet can shift one thin slab's work function by up to about 0.3 eV.", "notes": ["its edges are moved with the potential at its middle, so once carriers enter a band that lies on one side, the barriers can be off by about 0.3 eV"], "definitions": "The electron barrier is the sheet's conduction edge less the Fermi level, and the hole barrier the Fermi level less its valence edge. The spacing is between the two facing planes of atoms. The work of separation parts the two without letting either relax.", "free_sheet": {"structure": "Janus 2H", "lattice_A": [3.233, 3.233], "ionisation_energy_eV": 5.216, "electron_affinity_eV": 3.286}, "values": {"electron_barrier_eV": 1.42, "hole_barrier_eV": 0.51, "work_function_of_slab_underside_eV": 4.774, "vacuum_level_change_on_adding_sheet_eV": 0.657, "rigid_work_of_separation_J_per_m2": 0.328, "spacing_between_outer_planes_A": 3.506}, "cells": [{"contact_thickness": "2 layers", "contact_strains": [-0.0192, -0.0192], "area_A2": 117.67, "weight": 0.584, "values": {"electron_barrier_eV": 1.392, "hole_barrier_eV": 0.538, "work_function_of_slab_underside_eV": 4.723, "vacuum_level_change_on_adding_sheet_eV": 0.68, "rigid_work_of_separation_J_per_m2": 0.328, "spacing_between_outer_planes_A": 3.532}, "largest_force_eV_per_A": 0.007, "structure_from_learned_potential": {"cell_A": [[-3.233, 11.199, 0.0], [-8.082, -8.4, 0.0], [0.0, 0.0, 31.974]], "symbols": ["W", "S", "Se", "W", "S", "Se", "W", "S", "Se", "W", "S", "Se", "W", "S", "Se", "W", "S", "Se", "W", "S", "Se", "W", "S", "Se", "W", "S", "Se", "W", "S", "Se", "W", "S", "Se", "W", "S", "Se", "W", "S", "Se", "Te", "Te", "Te", "Te", "Te", "Te", "Te", "Te", "Te", "Pt", "Pt", "Pt", "Pt", "Pt", "Pt", "Pt", "Pt", "Pt", "Pt", "Pt", "Pt", "Pt", "Pt", "Pt", "Pt", "Pt", "Pt", "Te", "Te", "Te", "Te", "Te", "Te", "Te", "Te", "Te", "Te", "Te", "Te", "Te", "Te", "Te", "Te", "Te", "Te", "Pt", "Pt", "Pt", "Pt", "Pt", "Pt", "Pt", "Pt", "Pt", "Pt", "Pt", "Pt", "Pt", "Pt", "Pt", "Pt", "Pt", "Pt", "Te", "Te", "Te", "Te", "Te", "Te", "Te", "Te", "Te"], "positions_A": [[-15.799, -7.35, 23.422], [-15.794, -5.486, 24.96], [-15.811, -5.472, 21.735], [-17.419, -4.548, 23.446], [-17.417, -2.677, 24.967], [-17.43, -2.686, 21.745], [-19.042, -1.751, 23.436], [-19.037, 0.121, 24.952], [-19.039, 0.104, 21.722], [-14.186, -4.547, 23.42], [-14.182, -2.682, 24.949], [-14.194, -2.679, 21.719], [-15.804, -1.748, 23.424], [-15.804, 0.118, 24.95], [-15.802, 0.115, 21.719], [-17.421, 1.049, 23.414], [-17.418, 2.912, 24.948], [-17.417, 2.917, 21.714], [-12.568, -1.753, 23.413], [-12.57, 0.107, 24.952], [-12.554, 0.12, 21.725], [-14.184, 1.044, 23.42], [-14.194, 2.908, 24.958], [-14.171, 2.91, 21.73], [-15.803, 3.845, 23.417], [-15.806, 5.713, 24.95], [-15.804, 5.709, 21.722], [-9.338, -1.754, 23.416], [-9.33, 0.109, 24.954], [-9.328, 0.124, 21.727], [-10.948, 1.045, 23.433], [-10.952, 2.909, 24.974], [-10.945, 2.918, 21.753], [-12.57, 3.842, 23.443], [-12.578, 5.717, 24.965], [-12.567, 5.697, 21.742], [-14.191, 6.645, 23.422], [-14.188, 8.515, 24.947], [-14.182, 8.506, 21.717], [-2.161, 7.471, 18.185], [-4.837, 4.666, 18.187], [-1.06, 3.755, 18.17], [-7.535, 1.851, 18.171], [-3.773, 0.945, 18.177], [-0.009, 0.003, 18.154], [-6.452, -1.86, 18.178], [-5.932, 8.399, 18.185], [-8.597, 5.591, 18.163], [-9.697, 1.242, 16.873], [-4.312, 6.844, 16.879], [-8.612, -2.47, 16.874], [-6.985, 4.029, 16.872], [-3.219, 3.117, 16.875], [-7.533, -6.216, 16.873], [-5.917, 0.308, 16.863], [-2.168, -0.624, 16.873], [-4.844, -3.423, 16.87], [-2.686, 5.298, 15.358], [-5.367, 2.484, 15.348], [-1.608, 1.554, 15.355], [-8.076, -0.302, 15.346], [-4.309, -1.252, 15.343], [-3.775, 9.022, 15.357], [-7.002, -4.037, 15.352], [-6.461, 6.214, 15.355], [-9.149, 3.421, 15.355], [-2.152, 7.473, 14.046], [-4.837, 4.668, 14.046], [-1.076, 3.735, 14.049], [-7.528, 1.875, 14.041], [-3.757, 0.926, 14.039], [0.009, -0.002, 14.049], [-6.467, -1.864, 14.035], [-5.922, 8.391, 14.043], [-8.619, 5.602, 14.048], [-9.699, 1.244, 11.139], [-4.311, 6.844, 11.139], [-8.621, -2.489, 11.139], [-7.005, 4.044, 11.139], [-3.233, 3.111, 11.139], [-7.544, -6.222, 11.139], [-5.927, 0.311, 11.139], [-2.155, -0.622, 11.139], [-4.85, -3.422, 11.139], [-9.16, 3.422, 9.826], [-3.772, 9.022, 9.826], [-8.082, -0.311, 9.826], [-6.466, 6.222, 9.826], [-2.694, 5.289, 9.826], [-7.005, -4.044, 9.826], [-5.388, 2.489, 9.826], [-1.616, 1.556, 9.826], [-4.311, -1.244, 9.826], [-2.155, 7.466, 8.302], [-4.85, 4.666, 8.302], [-1.078, 3.733, 8.302], [-7.544, 1.867, 8.302], [-3.772, 0.933, 8.302], [0.0, 0.0, 8.302], [-6.466, -1.867, 8.302], [-5.927, 8.4, 8.302], [-8.621, 5.6, 8.302], [-9.699, 1.244, 7.0], [-4.311, 6.844, 7.0], [-8.621, -2.489, 7.0], [-7.005, 4.044, 7.0], [-3.233, 3.111, 7.0], [-7.544, -6.222, 7.0], [-5.927, 0.311, 7.0], [-2.155, -0.622, 7.0], [-4.85, -3.422, 7.0]]}, "structure_after_dft": {"cell_A": [[-3.233, 11.199, 0.0], [-8.082, -8.4, 0.0], [0.0, 0.0, 31.974]], "symbols": ["W", "S", "Se", "W", "S", "Se", "W", "S", "Se", "W", "S", "Se", "W", "S", "Se", "W", "S", "Se", "W", "S", "Se", "W", "S", "Se", "W", "S", "Se", "W", "S", "Se", "W", "S", "Se", "W", "S", "Se", "W", "S", "Se", "Te", "Te", "Te", "Te", "Te", "Te", "Te", "Te", "Te", "Pt", "Pt", "Pt", "Pt", "Pt", "Pt", "Pt", "Pt", "Pt", "Pt", "Pt", "Pt", "Pt", "Pt", "Pt", "Pt", "Pt", "Pt", "Te", "Te", "Te", "Te", "Te", "Te", "Te", "Te", "Te", "Te", "Te", "Te", "Te", "Te", "Te", "Te", "Te", "Te", "Pt", "Pt", "Pt", "Pt", "Pt", "Pt", "Pt", "Pt", "Pt", "Pt", "Pt", "Pt", "Pt", "Pt", "Pt", "Pt", "Pt", "Pt", "Te", "Te", "Te", "Te", "Te", "Te", "Te", "Te", "Te"], "positions_A": [[-15.794, -7.346, 23.357], [-15.786, -5.484, 24.898], [-15.809, -5.468, 21.671], [-17.415, -4.546, 23.388], [-17.416, -2.672, 24.907], [-17.432, -2.686, 21.685], [-19.04, -1.749, 23.375], [-19.036, 0.127, 24.887], [-19.04, 0.107, 21.655], [-14.18, -4.547, 23.355], [-14.18, -2.68, 24.883], [-14.192, -2.679, 21.652], [-15.804, -1.747, 23.36], [-15.805, 0.12, 24.883], [-15.804, 0.114, 21.65], [-17.42, 1.05, 23.348], [-17.413, 2.914, 24.88], [-17.416, 2.919, 21.644], [-12.566, -1.751, 23.347], [-12.569, 0.108, 24.887], [-12.554, 0.122, 21.657], [-14.183, 1.043, 23.355], [-14.193, 2.905, 24.894], [-14.168, 2.91, 21.665], [-15.798, 3.845, 23.351], [-15.801, 5.712, 24.883], [-15.799, 5.712, 21.651], [-9.335, -1.748, 23.351], [-9.325, 0.113, 24.889], [-9.329, 0.128, 21.66], [-10.945, 1.048, 23.371], [-10.949, 2.909, 24.915], [-10.943, 2.922, 21.696], [-12.567, 3.843, 23.384], [-12.577, 5.719, 24.904], [-12.565, 5.699, 21.68], [-14.186, 6.647, 23.357], [-14.185, 8.518, 24.88], [-14.182, 8.51, 21.648], [-2.159, 7.464, 18.14], [-4.844, 4.662, 18.146], [-1.068, 3.754, 18.122], [-7.538, 1.842, 18.128], [-3.786, 0.939, 18.134], [-0.015, -0.003, 18.106], [-6.456, -1.859, 18.14], [-5.94, 8.401, 18.14], [-8.602, 5.595, 18.117], [-9.699, 1.239, 16.844], [-4.317, 6.844, 16.857], [-8.612, -2.472, 16.84], [-6.994, 4.028, 16.848], [-3.228, 3.112, 16.849], [-7.54, -6.217, 16.846], [-5.924, 0.304, 16.824], [-2.174, -0.624, 16.84], [-4.853, -3.418, 16.837], [-2.692, 5.295, 15.338], [-5.377, 2.486, 15.324], [-1.613, 1.554, 15.331], [-8.084, -0.303, 15.316], [-4.314, -1.251, 15.312], [-3.779, 9.022, 15.335], [-7.009, -4.042, 15.325], [-6.468, 6.213, 15.336], [-9.158, 3.421, 15.332], [-2.162, 7.47, 14.03], [-4.844, 4.669, 14.033], [-1.084, 3.734, 14.03], [-7.537, 1.876, 14.025], [-3.763, 0.929, 14.024], [0.002, -0.003, 14.029], [-6.473, -1.867, 14.021], [-5.926, 8.387, 14.028], [-8.624, 5.599, 14.029], [-9.699, 1.244, 11.218], [-4.311, 6.844, 11.218], [-8.621, -2.489, 11.218], [-7.005, 4.044, 11.218], [-3.233, 3.111, 11.218], [-7.544, -6.222, 11.218], [-5.927, 0.311, 11.218], [-2.155, -0.622, 11.218], [-4.85, -3.422, 11.218], [-9.16, 3.422, 9.92], [-3.772, 9.022, 9.92], [-8.082, -0.311, 9.92], [-6.466, 6.222, 9.92], [-2.694, 5.289, 9.92], [-7.005, -4.044, 9.92], [-5.388, 2.489, 9.92], [-1.616, 1.556, 9.92], [-4.311, -1.244, 9.92], [-2.155, 7.466, 8.409], [-4.85, 4.666, 8.409], [-1.078, 3.733, 8.409], [-7.544, 1.867, 8.409], [-3.772, 0.933, 8.409], [0.0, 0.0, 8.409], [-6.466, -1.867, 8.409], [-5.927, 8.4, 8.409], [-8.621, 5.6, 8.409], [-9.699, 1.244, 7.115], [-4.311, 6.844, 7.115], [-8.621, -2.489, 7.115], [-7.005, 4.044, 7.115], [-3.233, 3.111, 7.115], [-7.544, -6.222, 7.115], [-5.927, 0.311, 7.115], [-2.155, -0.622, 7.115], [-4.85, -3.422, 7.115]]}}, {"contact_thickness": "2 layers", "contact_strains": [0.0269, 0.0269], "area_A2": 171.99, "weight": 0.416, "values": {"electron_barrier_eV": 1.459, "hole_barrier_eV": 0.471, "work_function_of_slab_underside_eV": 4.846, "vacuum_level_change_on_adding_sheet_eV": 0.624, "rigid_work_of_separation_J_per_m2": 0.329, "spacing_between_outer_planes_A": 3.468}, "largest_force_eV_per_A": 0.006, "structure_from_learned_potential": {"cell_A": [[-1.616, -13.999, 0.0], [11.315, -8.4, 0.0], [0.0, 0.0, 31.197]], "symbols": ["W", "S", "Se", "W", "S", "Se", "W", "S", "Se", "W", "S", "Se", "W", "S", "Se", "W", "S", "Se", "W", "S", "Se", "W", "S", "Se", "W", "S", "Se", "W", "S", "Se", "W", "S", "Se", "W", "S", "Se", "W", "S", "Se", "W", "S", "Se", "W", "S", "Se", "W", "S", "Se", "W", "S", "Se", "W", "S", "Se", "W", "S", "Se", "Te", "Te", "Te", "Te", "Te", "Te", "Te", "Te", "Te", "Te", "Te", "Te", "Pt", "Pt", "Pt", "Pt", "Pt", "Pt", "Pt", "Pt", "Pt", "Pt", "Pt", "Pt", "Pt", "Pt", "Pt", "Pt", "Pt", "Pt", "Pt", "Pt", "Pt", "Pt", "Pt", "Pt", "Te", "Te", "Te", "Te", "Te", "Te", "Te", "Te", "Te", "Te", "Te", "Te", "Te", "Te", "Te", "Te", "Te", "Te", "Te", "Te", "Te", "Te", "Te", "Te", "Pt", "Pt", "Pt", "Pt", "Pt", "Pt", "Pt", "Pt", "Pt", "Pt", "Pt", "Pt", "Pt", "Pt", "Pt", "Pt", "Pt", "Pt", "Pt", "Pt", "Pt", "Pt", "Pt", "Pt", "Te", "Te", "Te", "Te", "Te", "Te", "Te", "Te", "Te", "Te", "Te", "Te"], "positions_A": [[4.043, -28.484, 22.611], [4.037, -26.612, 24.134], [4.052, -26.626, 20.903], [2.428, -25.68, 22.593], [2.443, -23.818, 24.132], [2.411, -23.803, 20.902], [0.813, -22.876, 22.628], [0.83, -21.012, 24.164], [0.787, -21.005, 20.939], [8.897, -31.28, 22.661], [8.894, -29.414, 24.197], [8.896, -29.415, 20.971], [7.277, -28.484, 22.66], [7.266, -26.599, 24.165], [7.284, -26.642, 20.939], [5.657, -25.683, 22.607], [5.658, -23.807, 24.121], [5.661, -23.829, 20.89], [4.044, -22.879, 22.585], [4.052, -21.017, 24.121], [4.036, -21.005, 20.89], [2.428, -20.076, 22.607], [2.434, -18.209, 24.134], [2.417, -18.214, 20.903], [0.809, -17.279, 22.611], [0.814, -15.406, 24.128], [0.807, -15.423, 20.896], [10.508, -28.478, 22.66], [10.515, -26.596, 24.166], [10.497, -26.633, 20.941], [8.889, -25.682, 22.629], [8.889, -23.8, 24.133], [8.896, -23.836, 20.904], [7.276, -22.883, 22.586], [7.271, -21.022, 24.122], [7.294, -21.01, 20.891], [5.663, -20.082, 22.586], [5.651, -18.227, 24.133], [5.682, -18.204, 20.905], [4.045, -17.282, 22.595], [4.036, -15.418, 24.128], [4.057, -15.417, 20.895], [2.428, -14.481, 22.588], [2.435, -12.621, 24.127], [2.425, -12.605, 20.895], [0.815, -11.681, 22.611], [0.826, -9.828, 24.167], [0.804, -9.792, 20.942], [10.51, -22.882, 22.595], [10.513, -21.023, 24.135], [10.519, -21.004, 20.905], [8.898, -20.084, 22.609], [8.887, -18.232, 24.166], [8.918, -18.198, 20.942], [7.28, -17.286, 22.631], [7.26, -15.42, 24.167], [7.304, -15.42, 20.943], [0.005, -0.008, 17.442], [-0.801, -7.0, 17.395], [1.645, -3.731, 17.42], [0.808, -10.754, 17.42], [3.257, -7.477, 17.426], [5.672, -4.199, 17.442], [2.432, -14.467, 17.436], [4.852, -11.195, 17.443], [7.281, -7.934, 17.451], [6.459, -14.916, 17.421], [8.898, -11.648, 17.426], [8.073, -18.675, 17.426], [9.433, -7.013, 16.273], [8.621, -13.988, 16.266], [-0.256, -2.338, 16.267], [-1.081, -9.346, 16.266], [1.367, -6.071, 16.266], [3.794, -2.8, 16.262], [0.538, -13.084, 16.262], [2.963, -9.808, 16.267], [5.405, -6.531, 16.272], [4.575, -13.521, 16.262], [7.001, -10.26, 16.273], [6.2, -17.259, 16.267], [1.895, -1.413, 14.808], [1.076, -8.405, 14.814], [3.518, -5.136, 14.813], [2.686, -12.134, 14.808], [5.117, -8.864, 14.82], [7.554, -5.599, 14.82], [4.321, -15.858, 14.808], [6.734, -12.59, 14.813], [9.163, -9.342, 14.82], [8.356, -16.328, 14.814], [-0.529, -4.672, 14.813], [-1.35, -11.678, 14.813], [0.004, -0.012, 13.63], [-0.803, -7.002, 13.622], [1.627, -3.744, 13.623], [0.802, -10.736, 13.623], [3.233, -7.469, 13.629], [5.671, -4.197, 13.63], [2.429, -14.468, 13.621], [4.846, -11.196, 13.63], [7.279, -7.935, 13.638], [6.475, -14.925, 13.624], [8.898, -11.672, 13.629], [8.089, -18.664, 13.629], [9.43, -7.0, 10.808], [8.621, -13.999, 10.808], [-0.269, -2.333, 10.808], [-1.078, -9.333, 10.808], [1.347, -6.066, 10.808], [3.772, -2.8, 10.808], [0.539, -13.066, 10.808], [2.964, -9.8, 10.808], [5.388, -6.533, 10.808], [4.58, -13.533, 10.808], [7.005, -10.266, 10.808], [6.197, -17.266, 10.808], [5.927, -19.599, 9.614], [6.735, -12.599, 9.614], [9.16, -9.333, 9.614], [8.352, -16.332, 9.614], [-0.539, -4.666, 9.614], [1.886, -1.4, 9.614], [-1.347, -11.666, 9.614], [1.078, -8.4, 9.614], [3.502, -5.133, 9.614], [2.694, -12.133, 9.614], [5.119, -8.866, 9.614], [4.311, -15.866, 9.614], [0.0, 0.0, 8.157], [-0.808, -7.0, 8.157], [1.616, -3.733, 8.157], [0.808, -10.733, 8.157], [3.233, -7.466, 8.157], [5.658, -4.2, 8.157], [2.425, -14.466, 8.157], [4.85, -11.199, 8.157], [7.274, -7.933, 8.157], [6.466, -14.933, 8.157], [8.891, -11.666, 8.157], [8.082, -18.666, 8.157], [9.43, -7.0, 7.0], [8.621, -13.999, 7.0], [-0.269, -2.333, 7.0], [-1.078, -9.333, 7.0], [1.347, -6.066, 7.0], [3.772, -2.8, 7.0], [0.539, -13.066, 7.0], [2.964, -9.8, 7.0], [5.388, -6.533, 7.0], [4.58, -13.533, 7.0], [7.005, -10.266, 7.0], [6.197, -17.266, 7.0]]}, "structure_after_dft": {"cell_A": [[-1.616, -13.999, 0.0], [11.315, -8.4, 0.0], [0.0, 0.0, 31.197]], "symbols": ["W", "S", "Se", "W", "S", "Se", "W", "S", "Se", "W", "S", "Se", "W", "S", "Se", "W", "S", "Se", "W", "S", "Se", "W", "S", "Se", "W", "S", "Se", "W", "S", "Se", "W", "S", "Se", "W", "S", "Se", "W", "S", "Se", "W", "S", "Se", "W", "S", "Se", "W", "S", "Se", "W", "S", "Se", "W", "S", "Se", "W", "S", "Se", "Te", "Te", "Te", "Te", "Te", "Te", "Te", "Te", "Te", "Te", "Te", "Te", "Pt", "Pt", "Pt", "Pt", "Pt", "Pt", "Pt", "Pt", "Pt", "Pt", "Pt", "Pt", "Pt", "Pt", "Pt", "Pt", "Pt", "Pt", "Pt", "Pt", "Pt", "Pt", "Pt", "Pt", "Te", "Te", "Te", "Te", "Te", "Te", "Te", "Te", "Te", "Te", "Te", "Te", "Te", "Te", "Te", "Te", "Te", "Te", "Te", "Te", "Te", "Te", "Te", "Te", "Pt", "Pt", "Pt", "Pt", "Pt", "Pt", "Pt", "Pt", "Pt", "Pt", "Pt", "Pt", "Pt", "Pt", "Pt", "Pt", "Pt", "Pt", "Pt", "Pt", "Pt", "Pt", "Pt", "Pt", "Te", "Te", "Te", "Te", "Te", "Te", "Te", "Te", "Te", "Te", "Te", "Te"], "positions_A": [[4.045, -28.485, 22.549], [4.035, -26.616, 24.076], [4.059, -26.621, 20.844], [2.432, -25.68, 22.533], [2.447, -23.824, 24.081], [2.416, -23.797, 20.851], [0.817, -22.876, 22.583], [0.835, -21.011, 24.121], [0.786, -21.004, 20.898], [8.9, -31.28, 22.62], [8.895, -29.413, 24.156], [8.896, -29.414, 20.94], [7.276, -28.483, 22.618], [7.267, -26.595, 24.119], [7.284, -26.641, 20.896], [5.66, -25.682, 22.559], [5.661, -23.807, 24.075], [5.662, -23.824, 20.843], [4.047, -22.878, 22.541], [4.053, -21.015, 24.076], [4.037, -21.007, 20.844], [2.429, -20.076, 22.56], [2.433, -18.202, 24.076], [2.416, -18.221, 20.844], [0.809, -17.277, 22.55], [0.819, -15.4, 24.059], [0.802, -15.423, 20.824], [10.511, -28.476, 22.619], [10.52, -26.587, 24.116], [10.491, -26.635, 20.892], [8.89, -25.678, 22.581], [8.897, -23.794, 24.08], [8.889, -23.833, 20.85], [7.278, -22.88, 22.54], [7.274, -21.018, 24.076], [7.289, -21.008, 20.843], [5.663, -20.082, 22.541], [5.645, -18.222, 24.08], [5.683, -18.21, 20.85], [4.045, -17.282, 22.533], [4.032, -15.415, 24.059], [4.059, -15.419, 20.824], [2.43, -14.48, 22.515], [2.439, -12.626, 24.06], [2.427, -12.599, 20.825], [0.818, -11.679, 22.551], [0.832, -9.834, 24.117], [0.805, -9.785, 20.894], [10.511, -22.878, 22.533], [10.52, -21.022, 24.077], [10.513, -20.998, 20.845], [8.899, -20.082, 22.56], [8.886, -18.233, 24.121], [8.918, -18.196, 20.897], [7.28, -17.286, 22.582], [7.252, -15.42, 24.116], [7.308, -15.422, 20.892], [0.004, -0.012, 17.408], [-0.806, -6.999, 17.353], [1.647, -3.72, 17.389], [0.807, -10.765, 17.388], [3.259, -7.474, 17.389], [5.669, -4.192, 17.407], [2.426, -14.467, 17.412], [4.84, -11.196, 17.407], [7.276, -7.933, 17.418], [6.442, -14.914, 17.389], [8.887, -11.642, 17.39], [8.066, -18.682, 17.389], [9.432, -7.018, 16.233], [8.611, -13.986, 16.241], [-0.261, -2.341, 16.233], [-1.081, -9.35, 16.241], [1.366, -6.062, 16.241], [3.794, -2.793, 16.226], [0.537, -13.088, 16.226], [2.956, -9.802, 16.234], [5.406, -6.524, 16.233], [4.565, -13.52, 16.226], [6.991, -10.258, 16.233], [6.201, -17.256, 16.233], [1.891, -1.414, 14.798], [1.072, -8.396, 14.81], [3.514, -5.13, 14.805], [2.682, -12.129, 14.798], [5.111, -8.857, 14.807], [7.559, -5.595, 14.807], [4.323, -15.857, 14.798], [6.729, -12.593, 14.805], [9.159, -9.346, 14.807], [8.361, -16.328, 14.81], [-0.536, -4.676, 14.81], [-1.346, -11.676, 14.806], [-0.0, -0.01, 13.616], [-0.806, -7.0, 13.597], [1.616, -3.746, 13.607], [0.801, -10.725, 13.607], [3.226, -7.461, 13.611], [5.669, -4.197, 13.615], [2.426, -14.466, 13.611], [4.844, -11.193, 13.615], [7.276, -7.933, 13.625], [6.479, -14.928, 13.607], [8.893, -11.677, 13.611], [8.094, -18.66, 13.611], [9.43, -7.0, 10.884], [8.621, -13.999, 10.884], [-0.269, -2.333, 10.884], [-1.078, -9.333, 10.884], [1.347, -6.066, 10.884], [3.772, -2.8, 10.884], [0.539, -13.066, 10.884], [2.964, -9.8, 10.884], [5.388, -6.533, 10.884], [4.58, -13.533, 10.884], [7.005, -10.266, 10.884], [6.197, -17.266, 10.884], [5.927, -19.599, 9.689], [6.735, -12.599, 9.689], [9.16, -9.333, 9.689], [8.352, -16.332, 9.689], [-0.539, -4.666, 9.689], [1.886, -1.4, 9.689], [-1.347, -11.666, 9.689], [1.078, -8.4, 9.689], [3.502, -5.133, 9.689], [2.694, -12.133, 9.689], [5.119, -8.866, 9.689], [4.311, -15.866, 9.689], [0.0, 0.0, 8.266], [-0.808, -7.0, 8.266], [1.616, -3.733, 8.266], [0.808, -10.733, 8.266], [3.233, -7.466, 8.266], [5.658, -4.2, 8.266], [2.425, -14.466, 8.266], [4.85, -11.199, 8.266], [7.274, -7.933, 8.266], [6.466, -14.933, 8.266], [8.891, -11.666, 8.266], [8.082, -18.666, 8.266], [9.43, -7.0, 7.094], [8.621, -13.999, 7.094], [-0.269, -2.333, 7.094], [-1.078, -9.333, 7.094], [1.347, -6.066, 7.094], [3.772, -2.8, 7.094], [0.539, -13.066, 7.094], [2.964, -9.8, 7.094], [5.388, -6.533, 7.094], [4.58, -13.533, 7.094], [7.005, -10.266, 7.094], [6.197, -17.266, 7.094]]}}], "notes_on_the_results": {"notes": ["the sheet is polar, so its ionisation energy and affinity are those of the side that faces the contact; on the free sheet's far side the vacuum level differs from that side's by +0.71 eV, in r²SCAN"]}, "run_times": ["starting structure from the learned potential PET-MAD, 2 runs (111 to 153 atoms): 36 to 38 s each on 16 vCPUs (AMD EPYC, Intel Xeon).", "r²SCAN+rVV10 relaxation in our DFT code, 2 runs (111 to 153 atoms): 482 to 1,562 s each on 60 vCPUs (AMD EPYC).", "r²SCAN+rVV10 single point in our DFT code, 2 runs (111 to 153 atoms): 180 to 432 s each on 60 vCPUs (AMD EPYC, Intel Xeon).", "r²SCAN+rVV10 single points on the whole and its two parts in our DFT code, 2 runs (111 to 153 atoms): 363 to 372 s each on 60 vCPUs (AMD EPYC, Intel Xeon)."]}